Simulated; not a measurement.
{"formula": "CoW2Cl10", "space_group": "Cc", "property": "refractive index and optical absorption", "method": {"name": "r²SCAN+U+rVV10 by independent particles, moved to HSE06's gap, without excitons, local fields, phonons or spin–orbit coupling", "program": "dft", "known_error": "We have no test on magnets, and in our tests on 54 other crystals with direct gaps over 1.2 eV, it missed the refractive index measured below the gap by 3% on average."}, "notes": ["Those differ slightly, which adds to the error of any difference between the runs, and can by itself fail a check.", "In a magnet one shift for all transitions is crude, and those within an ion's own shell, which colour many such crystals, are missing. Local fields would lower the index and the absorption most for light polarised perpendicular to its layers. In our tests on four layered semiconductors, that index less the one within the layers was 0.2 to 0.6 too high, so a large birefringence may be half the real one, and a small one many times too small or of the wrong sign. If p, d or f levels of W form a band edge, spin–orbit coupling mixes them, which can brighten a weak or forbidden transition, though not one that parity forbids, and can shrink the spread between polarisations.", "Spin–orbit coupling, which is left out, may change the gap and this spectrum.", "HSE06 can hold up moments and open a false gap in a compound that is really a metal, as many with one d electron or a mixed valence are.", "The onsets share the error of HSE06's gap. In our tests on 44 magnetic insulators of 3d metals, HSE06 missed the measured gap, mostly an edge of absorption, by 0.7 eV on average, and was usually too wide.", "The remaining notes are on the crystal's structure and ground state.", "The magnetic orders were compared without spin–orbit coupling, which is strong on W, and can change which is lowest.", "r²SCAN+U+rVV10 can choose the wrong magnetic order, or give one to a crystal that really has none.", "With a U, an order of the d orbitals can distort a crystal far more than it really does."], "caution": "Some of these results are doubtful; see the notes after them.", "values": {"refractive_index_at_long_wavelengths": 2.27, "electronic_permittivity": 5.16, "refractive_index_at_589_nm": 2.34, "refractive_index_at_589_nm_by_polarisation": {"at 22° from c": 2.18, "along b": 2.3, "at 34° from a": 2.55}, "birefringence_at_long_wavelengths": 0.248, "birefringence_at_589_nm": 0.374, "abbe_number": null, "onset_of_direct_absorption_at_1_per_μm_eV": 0.58, "onset_above_band_gap_eV": 0.19, "onset_of_direct_absorption_at_10_per_μm_eV": 2.67, "direct_absorption_at_589_nm_per_μm": 1.6, "efficiency_of_an_ideal_solar_cell_0.5_μm_thick_by_direct_absorption_percent": 5.3}, "structure": {"cell": {"a": 6.169, "b": 17.815, "c": 11.764, "beta": 101.45}, "sites": [["Co", "4a", 0, 0.0404, 0], ["W", "4a", 0.0034, 0.2452, 0.0012], ["W", "4a", 0.0045, 0.4516, 0.0019], ["Cl", "4a", 0.1123, 0.1524, 0.8833], ["Cl", "4a", 0.1165, 0.3452, 0.8838], ["Cl", "4a", 0.1359, 0.0466, 0.3784], ["Cl", "4a", 0.1365, 0.4533, 0.3837], ["Cl", "4a", 0.1605, 0.2486, 0.388], ["Cl", "4a", 0.3468, 0.2506, 0.1142], ["Cl", "4a", 0.3669, 0.045, 0.1197], ["Cl", "4a", 0.3739, 0.4533, 0.1253], ["Cl", "4a", 0.3921, 0.1549, 0.6192], ["Cl", "4a", 0.3931, 0.3473, 0.619]], "relaxed_in": "r²SCAN+U+rVV10 (U = 2.3 eV on Co and 3 eV on W)", "starting_structure": "a calculated one from the Materials Project"}, "ground_state": {"method": "r²SCAN+U+rVV10", "program": "dft", "energy_above_hull_meV_per_atom": 18, "magnetic_order": "ferrimagnetic", "kind_of_order_is_decided_in_this_method": false}, "notes_on_the_results": {"notes": ["Every transition is moved down by 0.12 eV, which makes the least direct gap 0.46 eV, as in HSE06. The band gap in HSE06 is 0.39 eV, and without phonons nothing is absorbed between the two. The spectrum's run in the DFT code moved the transitions down by 0.15 eV, and our own script moved them from there to HSE06's direct gap, keeping their dipoles and finding the change in ε₁ by the Kramers–Kronig relation.", "The transition across r²SCAN+U+rVV10's least direct gap, at Γ, is forbidden or nearly so: its Kane energy 2|p|²/m is under 0.01 eV. The first transition at that point whose mean Kane energy is 1 eV or more lies 1.88 eV higher.", "Some polarisation reaches 1 per μm at 0.51 eV, and at 0.66 eV all of them do, a spread of 0.16 eV. The first polarisation lies at 16° from c and the last at 17° from c, 1° apart. In between, the strongest absorption falls back to 1.2 per μm, at 0.56 eV.", "Up to 7 eV, the mean ε₂, smoothed, has peaks of 1.7 at 0.8 eV and 2.4 at 3.2 eV.", "Light of 589 nm lies above the direct gap, so the index there is the real part of a complex one, which we haven't tested and which can change fast with the wavelength. The mean index rises by 0.1822 from 656 to 486 nm, for an Abbe number of 7.4, which doesn't count, since the crystal absorbs at or near those wavelengths.", "The mean indices, the absorption, its onsets and the efficiency are from n and k averaged over the three principal polarisations, whose permittivities are the eigenvalues of the complex tensor. The electronic permittivity is the mean of those eigenvalues in the static limit, and so needn't be the mean index squared. At 589 nm the three polarisations have indices of 2.18, 2.30 and 2.55, and coefficients 4πk/λ of 1.4, 2.1 and 1.3 per μm. The onsets that are given for single polarisations are for linear ones, which needn't be these. Where the polarisations differ much, a real film or powder can be far from their mean, depending on its grains' size and orientation.", "Sunlight (AM1.5G) offers 67.0 mA/cm² above the band gap of 0.39 eV, of which a film 500 nm thick on a mirror, with no reflection at its front, absorbs 41.9 by direct transitions. With only the radiative loss of a perfect absorber with that gap, a film's efficiency would be 5.3%.", "Where absorption is strong near so narrow a direct gap, a small error in that gap changes the index greatly, even at long wavelengths. So the index, the permittivity and any birefringence may be far off.", "The remaining notes are on the crystal's structure and ground state.", "The crystal's relaxation moved far from the starting structure.", "The crystal's structure is within 0.1 Å of space group C2/c.", "The crystal's relaxation began in space group C2/c with 26 atoms in the primitive cell, and didn't keep that symmetry.", "The magnetic order is undecided, since the lowest states are too close to rank with confidence.", "The gap in r²SCAN+U+rVV10 may be too narrow, but a U on Mo or W can also open a gap in a crystal that is really a metal."]}, "run_times": {"this_property": ["HSE06 single point with band energies (26 atoms, 20 k-points, bands at 9 k-points, spin-polarised): 3.7 min on 32 vCPUs (AMD EPYC).", "PBEsol+U single point, 6 runs (26 atoms, 5 k-points, spin-polarised): 25 to 44 s each on 4 vCPUs (AMD EPYC), summing to 3.0 min.", "PBEsol+U search for the lowest filling of the orbitals (26 atoms, 5 k-points, spin-polarised, light settings): 3.6 min on 4 vCPUs (AMD EPYC).", "HSE06 single point with band energies, 2 runs (26 atoms, 20 k-points, bands at 9 k-points, spin-polarised): 17 to 25 min each on 32 vCPUs.", "r²SCAN+U+rVV10 single point with independent-particle optics, 2 runs (26 atoms, 72 k-points, spin-polarised): 5.6 min (1 k-point for the optics, 69 empty bands) and 57 min (146 empty bands) on 16 vCPUs (AMD EPYC).", "Together these used 42 vCPU-hours.", "Of these, the runs added for a hybrid functional (methods run: HSE06, PBEsol+U) used 25 vCPU-hours.", "Of these, the runs added for an absorption spectrum (methods run: r²SCAN+U+rVV10) used 17 vCPU-hours.", "A calculation may also rest on runs that weren't added for it."]}}